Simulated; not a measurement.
{"formula": "CrMnIrGa", "space_group": "F-43m", "property": "magnetocrystalline anisotropy and orbital moments", "method": {"name": "r²SCAN with spin–orbit coupling, by second variation with a local stand-in for r²SCAN's exchange–correlation kernel in the spins' response", "program": "dft", "known_error": "We haven't tested its orbital moments against measurements."}, "notes": ["Orbital moments are means over a site's atoms, within atomic spheres, in second variation, and positive where parallel to the atom's spin.", "The finest k-mesh has 729 points, with 44 empty bands and a smearing of 0.1 eV.", "The remaining notes are on the crystal's structure and ground state.", "r²SCAN can give a metal moments that are too large, or that the real one lacks, and can choose the wrong order."], "structure": {"cell": {"a": 6.043}, "sites": [["Cr", "4a", 0, 0, 0], ["Mn", "4c", 0.25, 0.25, 0.25], ["Ir", "4b", 0.5, 0.5, 0.5], ["Ga", "4d", 0.75, 0.75, 0.75]], "relaxed_in": "r²SCAN", "starting_structure": "a calculated one from the Open Quantum Materials Database"}, "values": {"anisotropy_constant_MJ_per_m3": null, "spin_magnetisation_T": 0.22, "orbital_moments_μB": {"spins along a": {"Cr": 0.015, "Mn": 0.032, "Ir": -0.006}}}, "ground_state": {"method": "r²SCAN", "program": "dft", "energy_above_hull_meV_per_atom": 0, "magnetic_order": "ferrimagnetic"}, "notes_on_the_results": {"notes": ["In the calculated order, spins are opposed in all of the Cr–Mn pairs at 2.62 Å. The real crystal's pattern can be another.", "Spin–orbit coupling is added to the collinear state by second variation. In r²SCAN the spin moments within atomic spheres are Cr −2.87, Mn 3.70, Ir 0.26, Ga 0.03 μB.", "The crystal and its order are cubic, so to second order in the coupling no direction is favoured. The fourth-order constant that is left isn't calculated. In a metal it is usually some hundredths of a MJ/m³, but can be much more where an atom has a large orbital moment."]}, "run_times": {"this_property": ["r²SCAN single point with force-theorem magnetic anisotropy (4 atoms, 9×9×9 k-mesh, spin-polarised): 28 s on 4 vCPUs (AMD EPYC)."]}}